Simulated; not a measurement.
{"material": "amorphous Ta₀.₅Ti₀.₅O₁.₆₄N₀.₄₁ on GaN", "family": "amorphous insulators on GaN and silicon carbide", "design": {"channel": "GaN", "host": "Ti", "guest": "Ta", "share": 0.5, "nitrogen": 0.2}, "what": "one periodic stack of amorphous Ta₀.₅Ti₀.₅O₁.₆₄N₀.₄₁ and GaN(0001), with two interfaces", "formula": "Ga120Ta18Ti18H18N136O66", "method": "Quenched from the melt with the learned potential PET-MAD, and partly relaxed in r²SCAN with the channel's inner planes held. The barriers use this stack's line-up, HSE06 edges for the channel, and dielectric-dependent PBE0 edges for the vibrating glass. The channel is two mirrored halves, whose backs are capped with hydrogen and face each other across a gap.", "check_against_measurements": {"summary": "Barriers for holes were compared with 18 photoemission values from three groups, mostly of simple oxides on GaN. A change of insulator within one group's values was 0.63 eV off, against 1.03 eV for predicting no change, but among the metal oxides alone it was hardly better than predicting no change. Barriers for electrons failed the same check (1.6 eV off, no better than no change), and oxynitrides, the interface's own dipole and the other properties are unchecked.", "properties": {"barrier for holes": {"bar": "missed, with an error in a change of 0.63 eV, where 0.5 was allowed and predicting no change gives 1.03", "least_change_taken_as_resolved": "0.65 eV"}}, "failed": {"barrier for electrons": "an error in a change of 1.63 eV, against a bar of 0.50 and 1.60 for predicting no change"}}, "known_limit": "Against 12 measured cases on GaN and SiC, ten of this method's conduction edges were within about 0.8 eV, as often high as low. MgO's was about 3 eV too low, and that of an oxide of Al and Ti 1.5 eV too high. So a change in the barrier for electrons between insulators was no better than predicting none.", "caveats": ["By our own rule, a cell is partly crystallised if its cations' strongest Bragg peak is over half a perfect crystal's. Glassy ones have 0.15 to 0.4 of it, and some lie between.", "The hybrid's gaps of these glasses can miss those of real films by about 2 eV either way. Silica's is 9.9 eV against a measured 8.9 (Afanas'ev and Stesmans, 2000), and MgO's barriers on GaN are 2.3 eV for holes and 0.1 for electrons, against a measured 1.2 and 2.8 (Supardan and colleagues, 2019)."], "against_photoemission": "This very pair wasn't compared. In the check's Ta₂O₅ on GaN, the insulator's conduction edge over the channel's valence edge is 0.78 eV above one group's measured value, and the barrier for holes is 0.44 eV above one group's measured value. In the check's TiO₂ on GaN, the insulator's conduction edge over the channel's valence edge is 0.53 eV above one group's measured value, and the barrier for holes is 0.34 eV above one group's measured value. Nitrogen moves the valence edge, and this design may miss by another amount.", "quench_ps": 13.8, "partly_crystallised": false, "strongest_bragg_peak_of_the_cations": 0.186, "barriers_ev": {"electrons": 0.347, "holes": 0.192}, "r2scan_gap_at_one_k_point_ev": 2.075, "largest_force_left_ev_angstrom": 0.81, "structure_from_learned_potential": {"lattice_angstrom": [[9.567, 5.524, 0.0], [-9.567, 5.524, 0.0], [0.0, 0.0, 46.158]], "sites_fractional": [["Ga", 0.0028, 0.5061, 0.6081], ["Ga", 0.1696, 0.8409, 0.6092], ["Ga", 0.999, 0.0058, 0.6086], ["Ga", 0.1649, 0.3384, 0.6045], ["Ga", 0.3331, 0.6681, 0.6097], ["Ga", 0.332, 0.175, 0.6081], ["Ga", 0.4978, 0.5029, 0.6084], ["Ga", 0.6698, 0.8369, 0.6076], ["Ga", 0.5014, 0.0045, 0.6004], ["Ga", 0.6641, 0.3403, 0.6089], ["Ga", 0.8376, 0.6751, 0.6113], ["Ga", 0.8334, 0.1709, 0.6068], ["N", 0.1707, 0.6761, 0.5945], ["N", 0.3351, 0.0079, 0.5943], ["N", 0.1648, 0.1695, 0.593], ["N", 0.3338, 0.5044, 0.5929], ["N", 0.5009, 0.8361, 0.5944], ["N", 0.4977, 0.3368, 0.5936], ["N", 0.6703, 0.6706, 0.5947], ["N", 0.8318, 0.0031, 0.5932], ["N", 0.667, 0.1742, 0.5939], ["N", 0.8345, 0.5063, 0.5957], ["N", 0.003, 0.8399, 0.5954], ["N", 0.9961, 0.3368, 0.593], ["Ga", 0.1676, 0.6681, 0.5522], ["Ga", 0.3313, 0.0008, 0.551], ["Ga", 0.1661, 0.1665, 0.5512], ["Ga", 0.3342, 0.5008, 0.5513], ["Ga", 0.4999, 0.8313, 0.5511], ["Ga", 0.4995, 0.3339, 0.5518], ["Ga", 0.6678, 0.6667, 0.5523], ["Ga", 0.8334, 1.0, 0.5514], ["Ga", 0.6686, 0.1697, 0.5508], ["Ga", 0.8338, 0.5017, 0.5527], ["Ga", 0.9997, 0.8337, 0.5525], ["Ga", 0.9995, 0.3341, 0.551], ["N", 0.0, 0.5, 0.5377], ["N", 0.1667, 0.8333, 0.5377], ["N", 0.0, 0.0, 0.5377], ["N", 0.1667, 0.3333, 0.5377], ["N", 0.3333, 0.6667, 0.5377], ["N", 0.3333, 0.1667, 0.5377], ["N", 0.5, 0.5, 0.5377], ["N", 0.6667, 0.8333, 0.5377], ["N", 0.5, 0.0, 0.5377], ["N", 0.6667, 0.3333, 0.5377], ["N", 0.8333, 0.6667, 0.5377], ["N", 0.8333, 0.1667, 0.5377], ["Ga", 0.0, 0.5, 0.4953], ["Ga", 0.1667, 0.8333, 0.4953], ["Ga", 0.0, 0.0, 0.4953], ["Ga", 0.1667, 0.3333, 0.4953], ["Ga", 0.3333, 0.6667, 0.4953], ["Ga", 0.3333, 0.1667, 0.4953], ["Ga", 0.5, 0.5, 0.4953], ["Ga", 0.6667, 0.8333, 0.4953], ["Ga", 0.5, 0.0, 0.4953], ["Ga", 0.6667, 0.3333, 0.4953], ["Ga", 0.8333, 0.6667, 0.4953], ["Ga", 0.8333, 0.1667, 0.4953], ["N", 0.1667, 0.6667, 0.4815], ["N", 0.3333, 1.0, 0.4815], ["N", 0.1667, 0.1667, 0.4815], ["N", 0.3333, 0.5, 0.4815], ["N", 0.5, 0.8333, 0.4815], ["N", 0.5, 0.3333, 0.4815], ["N", 0.6667, 0.6667, 0.4815], ["N", 0.8333, 1.0, 0.4815], ["N", 0.6667, 0.1667, 0.4815], ["N", 0.8333, 0.5, 0.4815], ["N", 0.0, 0.8333, 0.4815], ["N", 1.0, 0.3333, 0.4815], ["Ga", 0.1667, 0.6667, 0.4391], ["Ga", 0.3333, 1.0, 0.4391], ["Ga", 0.1667, 0.1667, 0.4391], ["Ga", 0.3333, 0.5, 0.4391], ["Ga", 0.5, 0.8333, 0.4391], ["Ga", 0.5, 0.3333, 0.4391], ["Ga", 0.6667, 0.6667, 0.4391], ["Ga", 0.8333, 1.0, 0.4391], ["Ga", 0.6667, 0.1667, 0.4391], ["Ga", 0.8333, 0.5, 0.4391], ["Ga", 0.0, 0.8333, 0.4391], ["Ga", 1.0, 0.3333, 0.4391], ["N", 0.0, 0.5, 0.4252], ["N", 0.1667, 0.8333, 0.4252], ["N", 0.0, 0.0, 0.4252], ["N", 0.1667, 0.3333, 0.4252], ["N", 0.3333, 0.6667, 0.4252], ["N", 0.3333, 0.1667, 0.4252], ["N", 0.5, 0.5, 0.4252], ["N", 0.6667, 0.8333, 0.4252], ["N", 0.5, 0.0, 0.4252], ["N", 0.6667, 0.3333, 0.4252], ["N", 0.8333, 0.6667, 0.4252], ["N", 0.8333, 0.1667, 0.4252], ["Ga", 0.0, 0.5, 0.3828], ["Ga", 0.1667, 0.8333, 0.3828], ["Ga", 0.0, 0.0, 0.3828], ["Ga", 0.1667, 0.3333, 0.3828], ["Ga", 0.3333, 0.6667, 0.3828], ["Ga", 0.3333, 0.1667, 0.3828], ["Ga", 0.5, 0.5, 0.3828], ["Ga", 0.6667, 0.8333, 0.3828], ["Ga", 0.5, 0.0, 0.3828], ["Ga", 0.6667, 0.3333, 0.3828], ["Ga", 0.8333, 0.6667, 0.3828], ["Ga", 0.8333, 0.1667, 0.3828], ["N", 0.1667, 0.6667, 0.3689], ["N", 0.3333, 1.0, 0.3689], ["N", 0.1667, 0.1667, 0.3689], ["N", 0.3333, 0.5, 0.3689], ["N", 0.5, 0.8333, 0.3689], ["N", 0.5, 0.3333, 0.3689], ["N", 0.6667, 0.6667, 0.3689], ["N", 0.8333, 1.0, 0.3689], ["N", 0.6667, 0.1667, 0.3689], ["N", 0.8333, 0.5, 0.3689], ["N", 0.0, 0.8333, 0.3689], ["N", 1.0, 0.3333, 0.3689], ["H", 0.3333, 1.0, 0.3468], ["H", 0.1667, 0.1667, 0.3468], ["H", 0.3333, 0.5, 0.3468], ["H", 0.5, 0.8333, 0.3468], ["H", 0.6667, 0.6667, 0.3468], ["H", 0.6667, 0.1667, 0.3468], ["H", 0.8333, 0.5, 0.3468], ["H", 0.0, 0.8333, 0.3468], ["H", 1.0, 0.3333, 0.3468], ["Ga", 0.9993, 0.4972, 0.0027], ["Ga", 0.1627, 0.8307, 0.0014], ["Ga", 0.994, 0.9908, 0.0012], ["Ga", 0.1589, 0.3258, 0.9984], ["Ga", 0.3252, 0.6562, 0.998], ["Ga", 0.3351, 0.1664, 0.0007], ["Ga", 0.4976, 0.4957, 0.9996], ["Ga", 0.6608, 0.8276, 0.0], ["Ga", 0.4931, 0.9925, 0.001], ["Ga", 0.6676, 0.3331, 0.9995], ["Ga", 0.8329, 0.6616, 0.9999], ["Ga", 0.8257, 0.161, 0.0027], ["N", 0.1669, 0.6665, 0.0141], ["N", 0.329, 0.9974, 0.0148], ["N", 0.1639, 0.1616, 0.0129], ["N", 0.3272, 0.491, 0.0135], ["N", 0.4924, 0.8253, 0.0136], ["N", 0.5011, 0.3317, 0.0141], ["N", 0.6671, 0.6635, 0.0134], ["N", 0.8272, 0.9933, 0.0149], ["N", 0.659, 0.163, 0.0136], ["N", 0.8314, 0.4968, 0.0146], ["N", 0.9962, 0.8274, 0.0149], ["N", 0.9954, 0.3275, 0.0149], ["Ga", 0.168, 0.6673, 0.0564], ["Ga", 0.3328, 1.0, 0.0566], ["Ga", 0.1667, 0.1667, 0.0558], ["Ga", 0.3325, 0.4988, 0.0556], ["Ga", 0.4987, 0.8317, 0.0559], ["Ga", 0.5005, 0.3336, 0.0562], ["Ga", 0.667, 0.6663, 0.0559], ["Ga", 0.8322, 0.9984, 0.0567], ["Ga", 0.6653, 0.1667, 0.0563], ["Ga", 0.8327, 0.4998, 0.0566], ["Ga", 0.9994, 0.8324, 0.0568], ["Ga", 0.0003, 0.3326, 0.0568], ["N", 0.0, 0.5, 0.0701], ["N", 0.1667, 0.8333, 0.0701], ["N", 0.0, 0.0, 0.0701], ["N", 0.1667, 0.3333, 0.0701], ["N", 0.3333, 0.6667, 0.0701], ["N", 0.3333, 0.1667, 0.0701], ["N", 0.5, 0.5, 0.0701], ["N", 0.6667, 0.8333, 0.0701], ["N", 0.5, 0.0, 0.0701], ["N", 0.6667, 0.3333, 0.0701], ["N", 0.8333, 0.6667, 0.0701], ["N", 0.8333, 0.1667, 0.0701], ["Ga", 0.0, 0.5, 0.1125], ["Ga", 0.1667, 0.8333, 0.1125], ["Ga", 0.0, 0.0, 0.1125], ["Ga", 0.1667, 0.3333, 0.1125], ["Ga", 0.3333, 0.6667, 0.1125], ["Ga", 0.3333, 0.1667, 0.1125], ["Ga", 0.5, 0.5, 0.1125], ["Ga", 0.6667, 0.8333, 0.1125], ["Ga", 0.5, 0.0, 0.1125], ["Ga", 0.6667, 0.3333, 0.1125], ["Ga", 0.8333, 0.6667, 0.1125], ["Ga", 0.8333, 0.1667, 0.1125], ["N", 0.1667, 0.6667, 0.1264], ["N", 0.3333, 1.0, 0.1264], ["N", 0.1667, 0.1667, 0.1264], ["N", 0.3333, 0.5, 0.1264], ["N", 0.5, 0.8333, 0.1264], ["N", 0.5, 0.3333, 0.1264], ["N", 0.6667, 0.6667, 0.1264], ["N", 0.8333, 1.0, 0.1264], ["N", 0.6667, 0.1667, 0.1264], ["N", 0.8333, 0.5, 0.1264], ["N", 0.0, 0.8333, 0.1264], ["N", 1.0, 0.3333, 0.1264], ["Ga", 0.1667, 0.6667, 0.1688], ["Ga", 0.3333, 1.0, 0.1688], ["Ga", 0.1667, 0.1667, 0.1688], ["Ga", 0.3333, 0.5, 0.1688], ["Ga", 0.5, 0.8333, 0.1688], ["Ga", 0.5, 0.3333, 0.1688], ["Ga", 0.6667, 0.6667, 0.1688], ["Ga", 0.8333, 1.0, 0.1688], ["Ga", 0.6667, 0.1667, 0.1688], ["Ga", 0.8333, 0.5, 0.1688], ["Ga", 0.0, 0.8333, 0.1688], ["Ga", 1.0, 0.3333, 0.1688], ["N", 0.0, 0.5, 0.1827], ["N", 0.1667, 0.8333, 0.1827], ["N", 0.0, 0.0, 0.1827], ["N", 0.1667, 0.3333, 0.1827], ["N", 0.3333, 0.6667, 0.1827], ["N", 0.3333, 0.1667, 0.1827], ["N", 0.5, 0.5, 0.1827], ["N", 0.6667, 0.8333, 0.1827], ["N", 0.5, 0.0, 0.1827], ["N", 0.6667, 0.3333, 0.1827], ["N", 0.8333, 0.6667, 0.1827], ["N", 0.8333, 0.1667, 0.1827], ["Ga", 0.0, 0.5, 0.2251], ["Ga", 0.1667, 0.8333, 0.2251], ["Ga", 0.0, 0.0, 0.2251], ["Ga", 0.1667, 0.3333, 0.2251], ["Ga", 0.3333, 0.6667, 0.2251], ["Ga", 0.3333, 0.1667, 0.2251], ["Ga", 0.5, 0.5, 0.2251], ["Ga", 0.6667, 0.8333, 0.2251], ["Ga", 0.5, 0.0, 0.2251], ["Ga", 0.6667, 0.3333, 0.2251], ["Ga", 0.8333, 0.6667, 0.2251], ["Ga", 0.8333, 0.1667, 0.2251], ["N", 0.1667, 0.6667, 0.2389], ["N", 0.3333, 1.0, 0.2389], ["N", 0.1667, 0.1667, 0.2389], ["N", 0.3333, 0.5, 0.2389], ["N", 0.5, 0.8333, 0.2389], ["N", 0.5, 0.3333, 0.2389], ["N", 0.6667, 0.6667, 0.2389], ["N", 0.8333, 1.0, 0.2389], ["N", 0.6667, 0.1667, 0.2389], ["N", 0.8333, 0.5, 0.2389], ["N", 0.0, 0.8333, 0.2389], ["N", 1.0, 0.3333, 0.2389], ["H", 0.3333, 1.0, 0.261], ["H", 0.1667, 0.1667, 0.261], ["H", 0.3333, 0.5, 0.261], ["H", 0.5, 0.8333, 0.261], ["H", 0.6667, 0.6667, 0.261], ["H", 0.6667, 0.1667, 0.261], ["H", 0.8333, 0.5, 0.261], ["H", 0.0, 0.8333, 0.261], ["H", 1.0, 0.3333, 0.261], ["O", 0.0419, 0.5142, 0.6464], ["Ti", 0.0211, 0.8141, 0.7608], ["O", 0.1793, 0.8065, 0.756], ["O", 0.3747, 0.2255, 0.7483], ["O", 0.0031, 0.6784, 0.9115], ["N", 0.1658, 0.8526, 0.8604], ["O", 0.3304, 0.8418, 0.6972], ["Ta", 0.8745, 0.4981, 0.9334], ["N", 0.6755, 0.598, 0.8032], ["Ti", 0.6116, 0.454, 0.6723], ["N", 0.3484, 0.6523, 0.6498], ["N", 0.7218, 0.4816, 0.9088], ["Ta", 0.9425, 0.1177, 0.9442], ["O", 0.501, 0.5277, 0.7477], ["N", 0.2997, 0.6027, 0.9574], ["N", 0.5385, 0.4552, 0.8568], ["O", 0.7506, 0.0126, 0.8537], ["Ta", 0.4769, 0.6499, 0.9392], ["O", 0.0636, 0.8052, 0.7017], ["Ti", 0.8129, 0.9235, 0.8794], ["O", 0.2962, 0.1782, 0.6477], ["O", 0.8954, 0.0767, 0.9057], ["O", 0.8527, 0.0581, 0.7478], ["Ta", 0.5966, 0.872, 0.8236], ["O", 0.9697, 0.4197, 0.9138], ["Ti", 0.3641, 0.8081, 0.8836], ["O", 0.4484, 0.9697, 0.9617], ["O", 0.6124, 0.7944, 0.961], ["O", 0.0828, 0.1314, 0.8075], ["O", 0.9353, 0.3435, 0.754], ["N", 0.9876, 0.0394, 0.6485], ["Ta", 0.3667, 0.3819, 0.8831], ["O", 0.7868, 0.5105, 0.6941], ["O", 0.4906, 0.6822, 0.815], ["O", 0.5256, 0.5558, 0.9057], ["O", 0.978, 0.7914, 0.8001], ["O", 0.2536, 0.3625, 0.6949], ["O", 0.6586, 0.9803, 0.6963], ["O", 0.861, 0.6587, 0.8578], ["O", 0.3624, 0.9535, 0.905], ["Ti", 0.1226, 0.4088, 0.7657], ["Ti", 0.5183, 0.9823, 0.7161], ["Ta", 0.3221, 0.9988, 0.9417], ["O", 0.8, 0.1258, 0.9632], ["O", 0.6731, 0.8428, 0.649], ["O", 0.4261, 0.6454, 0.7048], ["Ti", 0.682, 0.5869, 0.881], ["N", 0.9634, 0.9591, 0.8559], ["Ta", 0.2354, 0.1767, 0.783], ["O", 0.4194, 0.2827, 0.9101], ["O", 0.3141, 0.4711, 0.8501], ["O", 0.6367, 0.3434, 0.6477], ["O", 0.5486, 0.9657, 0.7964], ["O", 0.9917, 0.5135, 0.8443], ["Ta", 0.037, 0.6669, 0.87], ["Ti", 0.9896, 0.0475, 0.7241], ["O", 0.1673, 0.0767, 0.6997], ["O", 0.4611, 0.759, 0.9071], ["Ti", 0.4778, 0.5065, 0.8228], ["Ta", 0.6763, 0.5655, 0.7614], ["O", 0.1271, 0.9785, 0.9136], ["Ta", 0.3454, 0.8965, 0.7819], ["O", 0.3715, 0.1715, 0.9604], ["O", 0.432, 0.8536, 0.7463], ["O", 0.4305, 0.0889, 0.7032], ["N", 0.5087, 0.5014, 0.9591], ["O", 0.874, 0.6628, 0.9595], ["N", 0.1875, 0.2878, 0.7537], ["Ta", 0.8246, 0.7636, 0.823], ["O", 0.4964, 0.3561, 0.7038], ["Ti", 0.14, 0.4529, 0.9362], ["O", 0.6607, 0.3927, 0.7551], ["Ti", 0.9132, 0.0926, 0.8256], ["O", 0.6629, 0.6514, 0.6913], ["N", 0.6167, 0.1357, 0.7431], ["O", 0.1593, 0.8623, 0.9608], ["O", 0.2486, 0.4268, 0.9072], ["N", 0.103, 0.2936, 0.9576], ["O", 0.8747, 0.9032, 0.7022], ["Ta", 0.7881, 0.1685, 0.7629], ["O", 0.9784, 0.1641, 0.6953], ["O", 0.8329, 0.1738, 0.8027], ["O", 0.0152, 0.2642, 0.8523], ["O", 0.1539, 0.3417, 0.6449], ["O", 0.4795, 0.8755, 0.8543], ["Ti", 0.9588, 0.8255, 0.9356], ["O", 0.2515, 0.5742, 0.7549], ["Ta", 0.1545, 0.1911, 0.6675], ["Ti", 0.3514, 0.3774, 0.7273], ["O", 0.7997, 0.1445, 0.6463], ["O", 0.0771, 0.0022, 0.7555], ["O", 0.8237, 0.7948, 0.9092], ["O", 0.3023, 0.0441, 0.7915], ["O", 0.3708, 0.3406, 0.8029], ["Ti", 0.5183, 0.6705, 0.6679], ["N", 0.7862, 0.9054, 0.8087], ["O", 0.2077, 0.8922, 0.6484], ["O", 0.6958, 0.3691, 0.9589], ["O", 0.134, 0.4352, 0.8051], ["N", 0.9575, 0.9644, 0.9604], ["Ti", 0.1787, 0.5106, 0.6659], ["O", 0.6889, 0.7507, 0.8587], ["O", 0.007, 0.4996, 0.9633], ["N", 0.8472, 0.6988, 0.7426], ["O", 0.2004, 0.6288, 0.8758], ["O", 0.2591, 0.1943, 0.8655], ["N", 0.5126, 0.519, 0.6488], ["Ta", 0.8181, 0.0205, 0.67], ["Ti", 0.3011, 0.6801, 0.7209], ["Ta", 0.8554, 0.6995, 0.6926], ["O", 0.274, 0.7697, 0.8086], ["Ta", 0.124, 0.4486, 0.8445], ["O", 0.1448, 0.558, 0.7019], ["Ti", 0.5593, 0.3991, 0.9352], ["Ta", 0.1406, 0.0031, 0.8729], ["O", 0.8655, 0.7033, 0.6512], ["Ti", 0.5292, 0.2461, 0.7308], ["Ta", 0.2342, 0.9403, 0.6866]]}, "structure_after_r2scan": {"lattice_angstrom": [[9.567, 5.524, 0.0], [-9.567, 5.524, 0.0], [0.0, 0.0, 46.158]], "sites_fractional": [["Ga", 0.0044, 0.5044, 0.6077], ["Ga", 0.1713, 0.838, 0.6088], ["Ga", 0.0015, 0.0039, 0.6085], ["Ga", 0.1668, 0.3353, 0.6055], ["Ga", 0.3361, 0.666, 0.6091], ["Ga", 0.3339, 0.173, 0.6076], ["Ga", 0.4993, 0.4995, 0.6083], ["Ga", 0.6727, 0.8352, 0.6074], ["Ga", 0.5027, 0.0028, 0.6007], ["Ga", 0.6651, 0.3376, 0.6087], ["Ga", 0.8386, 0.6721, 0.611], ["Ga", 0.8348, 0.1676, 0.6075], ["N", 0.173, 0.674, 0.5941], ["N", 0.3365, 0.0058, 0.5938], ["N", 0.1668, 0.1682, 0.5928], ["N", 0.3346, 0.5007, 0.5928], ["N", 0.5038, 0.8353, 0.5941], ["N", 0.4997, 0.3346, 0.5932], ["N", 0.6716, 0.6683, 0.5945], ["N", 0.8341, 0.0014, 0.5932], ["N", 0.6693, 0.1719, 0.5941], ["N", 0.8357, 0.5035, 0.5955], ["N", 0.0046, 0.8372, 0.5951], ["N", 0.9982, 0.3341, 0.5935], ["Ga", 0.1678, 0.6679, 0.5521], ["Ga", 0.3316, 0.0009, 0.5511], ["Ga", 0.1663, 0.1666, 0.5513], ["Ga", 0.334, 0.5, 0.5514], ["Ga", 0.5003, 0.8315, 0.5512], ["Ga", 0.4997, 0.3339, 0.5516], ["Ga", 0.6679, 0.6665, 0.5523], ["Ga", 0.8338, 0.0001, 0.5515], ["Ga", 0.669, 0.1696, 0.5511], ["Ga", 0.8338, 0.5016, 0.5526], ["Ga", 0.9999, 0.8336, 0.5526], ["Ga", 0.9998, 0.3337, 0.5515], ["N", 0.0, 0.5, 0.5377], ["N", 0.1667, 0.8333, 0.5377], ["N", 0.0, 0.0, 0.5377], ["N", 0.1667, 0.3333, 0.5377], ["N", 0.3333, 0.6667, 0.5377], ["N", 0.3333, 0.1667, 0.5377], ["N", 0.5, 0.5, 0.5377], ["N", 0.6667, 0.8333, 0.5377], ["N", 0.5, 0.0, 0.5377], ["N", 0.6667, 0.3333, 0.5377], ["N", 0.8333, 0.6667, 0.5377], ["N", 0.8333, 0.1667, 0.5377], ["Ga", 0.0, 0.5, 0.4953], ["Ga", 0.1667, 0.8333, 0.4953], ["Ga", 0.0, 0.0, 0.4953], ["Ga", 0.1667, 0.3333, 0.4953], ["Ga", 0.3333, 0.6667, 0.4953], ["Ga", 0.3333, 0.1667, 0.4953], ["Ga", 0.5, 0.5, 0.4953], ["Ga", 0.6667, 0.8333, 0.4953], ["Ga", 0.5, 0.0, 0.4953], ["Ga", 0.6667, 0.3333, 0.4953], ["Ga", 0.8333, 0.6667, 0.4953], ["Ga", 0.8333, 0.1667, 0.4953], ["N", 0.1667, 0.6667, 0.4815], ["N", 0.3333, 1.0, 0.4815], ["N", 0.1667, 0.1667, 0.4815], ["N", 0.3333, 0.5, 0.4815], ["N", 0.5, 0.8333, 0.4815], ["N", 0.5, 0.3333, 0.4815], ["N", 0.6667, 0.6667, 0.4815], ["N", 0.8333, 1.0, 0.4815], ["N", 0.6667, 0.1667, 0.4815], ["N", 0.8333, 0.5, 0.4815], ["N", 0.0, 0.8333, 0.4815], ["N", 1.0, 0.3333, 0.4815], ["Ga", 0.1667, 0.6667, 0.4391], ["Ga", 0.3333, 1.0, 0.4391], ["Ga", 0.1667, 0.1667, 0.4391], ["Ga", 0.3333, 0.5, 0.4391], ["Ga", 0.5, 0.8333, 0.4391], ["Ga", 0.5, 0.3333, 0.4391], ["Ga", 0.6667, 0.6667, 0.4391], ["Ga", 0.8333, 1.0, 0.4391], ["Ga", 0.6667, 0.1667, 0.4391], ["Ga", 0.8333, 0.5, 0.4391], ["Ga", 0.0, 0.8333, 0.4391], ["Ga", 1.0, 0.3333, 0.4391], ["N", 0.0, 0.5, 0.4252], ["N", 0.1667, 0.8333, 0.4252], ["N", 0.0, 0.0, 0.4252], ["N", 0.1667, 0.3333, 0.4252], ["N", 0.3333, 0.6667, 0.4252], ["N", 0.3333, 0.1667, 0.4252], ["N", 0.5, 0.5, 0.4252], ["N", 0.6667, 0.8333, 0.4252], ["N", 0.5, 0.0, 0.4252], ["N", 0.6667, 0.3333, 0.4252], ["N", 0.8333, 0.6667, 0.4252], ["N", 0.8333, 0.1667, 0.4252], ["Ga", 0.0, 0.5, 0.3828], ["Ga", 0.1667, 0.8333, 0.3828], ["Ga", 0.0, 0.0, 0.3828], ["Ga", 0.1667, 0.3333, 0.3828], ["Ga", 0.3333, 0.6667, 0.3828], ["Ga", 0.3333, 0.1667, 0.3828], ["Ga", 0.5, 0.5, 0.3828], ["Ga", 0.6667, 0.8333, 0.3828], ["Ga", 0.5, 0.0, 0.3828], ["Ga", 0.6667, 0.3333, 0.3828], ["Ga", 0.8333, 0.6667, 0.3828], ["Ga", 0.8333, 0.1667, 0.3828], ["N", 0.1667, 0.6667, 0.3689], ["N", 0.3333, 1.0, 0.3689], ["N", 0.1667, 0.1667, 0.3689], ["N", 0.3333, 0.5, 0.3689], ["N", 0.5, 0.8333, 0.3689], ["N", 0.5, 0.3333, 0.3689], ["N", 0.6667, 0.6667, 0.3689], ["N", 0.8333, 1.0, 0.3689], ["N", 0.6667, 0.1667, 0.3689], ["N", 0.8333, 0.5, 0.3689], ["N", 0.0, 0.8333, 0.3689], ["N", 1.0, 0.3333, 0.3689], ["H", 0.3333, 1.0, 0.3468], ["H", 0.1667, 0.1667, 0.3468], ["H", 0.3333, 0.5, 0.3468], ["H", 0.5, 0.8333, 0.3468], ["H", 0.6667, 0.6667, 0.3468], ["H", 0.6667, 0.1667, 0.3468], ["H", 0.8333, 0.5, 0.3468], ["H", 0.0, 0.8333, 0.3468], ["H", 1.0, 0.3333, 0.3468], ["Ga", 0.0012, 0.4996, 0.0026], ["Ga", 0.1653, 0.8349, 0.0008], ["Ga", 0.9956, 0.9939, 0.0004], ["Ga", 0.16, 0.3281, 0.9975], ["Ga", 0.3271, 0.6588, 0.9971], ["Ga", 0.338, 0.1702, 0.001], ["Ga", 0.4999, 0.4979, 0.9994], ["Ga", 0.6629, 0.8296, 0.0004], ["Ga", 0.4947, 0.9955, 0.0005], ["Ga", 0.6697, 0.3355, 0.9998], ["Ga", 0.8346, 0.6642, 0.0001], ["Ga", 0.8277, 0.1632, 0.0023], ["N", 0.1691, 0.6696, 0.0136], ["N", 0.3311, 0.0004, 0.0148], ["N", 0.1656, 0.1642, 0.0125], ["N", 0.3284, 0.4932, 0.013], ["N", 0.4937, 0.8277, 0.0133], ["N", 0.5036, 0.3345, 0.0143], ["N", 0.6686, 0.6652, 0.0137], ["N", 0.8292, 0.9956, 0.0148], ["N", 0.661, 0.1647, 0.0136], ["N", 0.8339, 0.4995, 0.0148], ["N", 0.9984, 0.8308, 0.0145], ["N", 0.9971, 0.3295, 0.0147], ["Ga", 0.1684, 0.668, 0.0561], ["Ga", 0.3329, 0.0001, 0.0566], ["Ga", 0.1666, 0.1671, 0.0556], ["Ga", 0.3323, 0.4989, 0.0553], ["Ga", 0.4985, 0.832, 0.0557], ["Ga", 0.5008, 0.334, 0.0563], ["Ga", 0.6671, 0.6664, 0.056], ["Ga", 0.8326, 0.9988, 0.0566], ["Ga", 0.6653, 0.1666, 0.0562], ["Ga", 0.833, 0.5001, 0.0567], ["Ga", 0.9997, 0.8328, 0.0565], ["Ga", 0.0004, 0.3328, 0.0566], ["N", 0.0, 0.5, 0.0701], ["N", 0.1667, 0.8333, 0.0701], ["N", 0.0, 0.0, 0.0701], ["N", 0.1667, 0.3333, 0.0701], ["N", 0.3333, 0.6667, 0.0701], ["N", 0.3333, 0.1667, 0.0701], ["N", 0.5, 0.5, 0.0701], ["N", 0.6667, 0.8333, 0.0701], ["N", 0.5, 0.0, 0.0701], ["N", 0.6667, 0.3333, 0.0701], ["N", 0.8333, 0.6667, 0.0701], ["N", 0.8333, 0.1667, 0.0701], ["Ga", 0.0, 0.5, 0.1125], ["Ga", 0.1667, 0.8333, 0.1125], ["Ga", 0.0, 0.0, 0.1125], ["Ga", 0.1667, 0.3333, 0.1125], ["Ga", 0.3333, 0.6667, 0.1125], ["Ga", 0.3333, 0.1667, 0.1125], ["Ga", 0.5, 0.5, 0.1125], ["Ga", 0.6667, 0.8333, 0.1125], ["Ga", 0.5, 0.0, 0.1125], ["Ga", 0.6667, 0.3333, 0.1125], ["Ga", 0.8333, 0.6667, 0.1125], ["Ga", 0.8333, 0.1667, 0.1125], ["N", 0.1667, 0.6667, 0.1264], ["N", 0.3333, 1.0, 0.1264], ["N", 0.1667, 0.1667, 0.1264], ["N", 0.3333, 0.5, 0.1264], ["N", 0.5, 0.8333, 0.1264], ["N", 0.5, 0.3333, 0.1264], ["N", 0.6667, 0.6667, 0.1264], ["N", 0.8333, 1.0, 0.1264], ["N", 0.6667, 0.1667, 0.1264], ["N", 0.8333, 0.5, 0.1264], ["N", 0.0, 0.8333, 0.1264], ["N", 1.0, 0.3333, 0.1264], ["Ga", 0.1667, 0.6667, 0.1688], ["Ga", 0.3333, 1.0, 0.1688], ["Ga", 0.1667, 0.1667, 0.1688], ["Ga", 0.3333, 0.5, 0.1688], ["Ga", 0.5, 0.8333, 0.1688], ["Ga", 0.5, 0.3333, 0.1688], ["Ga", 0.6667, 0.6667, 0.1688], ["Ga", 0.8333, 1.0, 0.1688], ["Ga", 0.6667, 0.1667, 0.1688], ["Ga", 0.8333, 0.5, 0.1688], ["Ga", 0.0, 0.8333, 0.1688], ["Ga", 1.0, 0.3333, 0.1688], ["N", 0.0, 0.5, 0.1827], ["N", 0.1667, 0.8333, 0.1827], ["N", 0.0, 0.0, 0.1827], ["N", 0.1667, 0.3333, 0.1827], ["N", 0.3333, 0.6667, 0.1827], ["N", 0.3333, 0.1667, 0.1827], ["N", 0.5, 0.5, 0.1827], ["N", 0.6667, 0.8333, 0.1827], ["N", 0.5, 0.0, 0.1827], ["N", 0.6667, 0.3333, 0.1827], ["N", 0.8333, 0.6667, 0.1827], ["N", 0.8333, 0.1667, 0.1827], ["Ga", 0.0, 0.5, 0.2251], ["Ga", 0.1667, 0.8333, 0.2251], ["Ga", 0.0, 0.0, 0.2251], ["Ga", 0.1667, 0.3333, 0.2251], ["Ga", 0.3333, 0.6667, 0.2251], ["Ga", 0.3333, 0.1667, 0.2251], ["Ga", 0.5, 0.5, 0.2251], ["Ga", 0.6667, 0.8333, 0.2251], ["Ga", 0.5, 0.0, 0.2251], ["Ga", 0.6667, 0.3333, 0.2251], ["Ga", 0.8333, 0.6667, 0.2251], ["Ga", 0.8333, 0.1667, 0.2251], ["N", 0.1667, 0.6667, 0.2389], ["N", 0.3333, 1.0, 0.2389], ["N", 0.1667, 0.1667, 0.2389], ["N", 0.3333, 0.5, 0.2389], ["N", 0.5, 0.8333, 0.2389], ["N", 0.5, 0.3333, 0.2389], ["N", 0.6667, 0.6667, 0.2389], ["N", 0.8333, 1.0, 0.2389], ["N", 0.6667, 0.1667, 0.2389], ["N", 0.8333, 0.5, 0.2389], ["N", 0.0, 0.8333, 0.2389], ["N", 1.0, 0.3333, 0.2389], ["H", 0.3333, 1.0, 0.261], ["H", 0.1667, 0.1667, 0.261], ["H", 0.3333, 0.5, 0.261], ["H", 0.5, 0.8333, 0.261], ["H", 0.6667, 0.6667, 0.261], ["H", 0.6667, 0.1667, 0.261], ["H", 0.8333, 0.5, 0.261], ["H", 0.0, 0.8333, 0.261], ["H", 1.0, 0.3333, 0.261], ["O", 0.0471, 0.5165, 0.6458], ["Ti", 0.0219, 0.7817, 0.762], ["O", 0.1721, 0.7571, 0.7568], ["O", 0.3782, 0.2073, 0.7498], ["O", 0.9988, 0.6831, 0.9125], ["N", 0.1643, 0.8548, 0.8581], ["O", 0.3278, 0.8208, 0.6977], ["Ta", 0.8767, 0.5029, 0.9336], ["N", 0.6762, 0.571, 0.8034], ["Ti", 0.6059, 0.4393, 0.6732], ["N", 0.3544, 0.6486, 0.6489], ["N", 0.7162, 0.474, 0.9101], ["Ta", 0.9437, 0.1219, 0.9432], ["O", 0.5133, 0.5116, 0.7477], ["N", 0.3067, 0.6105, 0.9562], ["N", 0.5383, 0.4474, 0.8575], ["O", 0.7472, 0.996, 0.8516], ["Ta", 0.4853, 0.6529, 0.9391], ["O", 0.0635, 0.7847, 0.6997], ["Ti", 0.8098, 0.9169, 0.8795], ["O", 0.3014, 0.179, 0.6469], ["O", 0.8938, 0.0764, 0.9048], ["O", 0.8488, 0.0257, 0.7471], ["Ta", 0.5934, 0.8472, 0.8241], ["O", 0.972, 0.4278, 0.9129], ["Ti", 0.3907, 0.826, 0.8875], ["O", 0.4504, 0.9798, 0.9613], ["O", 0.6199, 0.7928, 0.9616], ["O", 0.0807, 0.097, 0.807], ["O", 0.9305, 0.3129, 0.748], ["N", 0.9941, 0.0352, 0.6483], ["Ta", 0.3662, 0.3792, 0.8833], ["O", 0.7834, 0.4929, 0.693], ["O", 0.4921, 0.656, 0.8159], ["O", 0.5214, 0.5515, 0.9052], ["O", 0.975, 0.7639, 0.801], ["O", 0.2606, 0.3479, 0.6965], ["O", 0.6599, 0.9681, 0.6959], ["O", 0.8613, 0.6436, 0.859], ["O", 0.3789, 0.9743, 0.9049], ["Ti", 0.1136, 0.3647, 0.7598], ["Ti", 0.5142, 0.9582, 0.716], ["Ta", 0.3253, 0.0105, 0.941], ["O", 0.8017, 0.1268, 0.9628], ["O", 0.6803, 0.8362, 0.6483], ["O", 0.4407, 0.6525, 0.7032], ["Ti", 0.6843, 0.5815, 0.8816], ["N", 0.9609, 0.9508, 0.8566], ["Ta", 0.2341, 0.1412, 0.7832], ["O", 0.4133, 0.2745, 0.9103], ["O", 0.3054, 0.4513, 0.8488], ["O", 0.633, 0.3339, 0.6473], ["O", 0.5413, 0.9341, 0.7961], ["O", 0.0283, 0.5245, 0.8458], ["Ta", 0.0545, 0.6718, 0.8717], ["Ti", 0.9941, 0.024, 0.7252], ["O", 0.1723, 0.0596, 0.6987], ["O", 0.5014, 0.7823, 0.9084], ["Ti", 0.4813, 0.4824, 0.8213], ["Ta", 0.6832, 0.5424, 0.7613], ["O", 0.1308, 0.9778, 0.9131], ["Ta", 0.3393, 0.8563, 0.7831], ["O", 0.3772, 0.1821, 0.9609], ["O", 0.4277, 0.8233, 0.7469], ["O", 0.4327, 0.0703, 0.703], ["N", 0.5115, 0.5009, 0.9589], ["O", 0.8764, 0.6673, 0.96], ["N", 0.1679, 0.2343, 0.7521], ["Ta", 0.821, 0.7362, 0.8234], ["O", 0.494, 0.3383, 0.7046], ["Ti", 0.1435, 0.4597, 0.935], ["O", 0.6698, 0.3716, 0.7542], ["Ti", 0.9069, 0.064, 0.8232], ["O", 0.6639, 0.6375, 0.6906], ["N", 0.6105, 0.1092, 0.7428], ["O", 0.164, 0.8694, 0.9604], ["O", 0.2463, 0.4266, 0.9065], ["N", 0.1045, 0.2987, 0.9566], ["O", 0.8783, 0.8868, 0.7005], ["Ta", 0.7864, 0.1419, 0.7604], ["O", 0.9835, 0.1478, 0.6965], ["O", 0.8316, 0.1502, 0.7997], ["O", 0.007, 0.2458, 0.8475], ["O", 0.1578, 0.3372, 0.646], ["O", 0.4752, 0.8606, 0.8535], ["Ti", 0.959, 0.8265, 0.9353], ["O", 0.2741, 0.5042, 0.7466], ["Ta", 0.1607, 0.183, 0.6684], ["Ti", 0.3464, 0.3614, 0.73], ["O", 0.806, 0.1359, 0.6468], ["O", 0.0815, 0.9681, 0.7543], ["O", 0.8197, 0.7889, 0.9096], ["O", 0.2937, 0.004, 0.7913], ["O", 0.3654, 0.3123, 0.802], ["Ti", 0.5261, 0.6662, 0.6669], ["N", 0.7824, 0.8783, 0.8078], ["O", 0.2176, 0.8895, 0.6476], ["O", 0.6962, 0.3686, 0.9595], ["O", 0.1243, 0.4064, 0.7983], ["N", 0.9619, 0.9717, 0.9596], ["Ti", 0.1816, 0.5091, 0.6647], ["O", 0.6922, 0.7415, 0.8587], ["O", 0.0069, 0.4992, 0.9634], ["N", 0.8521, 0.6794, 0.7417], ["O", 0.218, 0.6646, 0.887], ["O", 0.257, 0.1938, 0.865], ["N", 0.513, 0.51, 0.6485], ["Ta", 0.8261, 0.0131, 0.6709], ["Ti", 0.3057, 0.6572, 0.7217], ["Ta", 0.8563, 0.6837, 0.692], ["O", 0.2725, 0.7251, 0.8093], ["Ta", 0.1238, 0.4236, 0.8377], ["O", 0.1484, 0.5438, 0.7016], ["Ti", 0.5538, 0.3883, 0.9364], ["Ta", 0.1402, 0.0029, 0.8725], ["O", 0.8691, 0.6951, 0.6505], ["Ti", 0.5297, 0.2262, 0.7311], ["Ta", 0.2366, 0.9224, 0.6866]]}, "definitions": "The barrier for holes is the channel's valence edge less the insulator's, and that for electrons is the insulator's conduction edge less the channel's. By our own rule, the glass's valence edge passes over one filled level for every 20 anions, which in oxides usually puts it 0.2 to 0.7 eV under the highest, and with nitrogen can put it further. Its conduction edge passes over up to as many empty levels that are spread over fewer than ten atoms.", "run_times": ["r²SCAN and HSE06 on the channel's crystal (4 atoms): 11 s on 16 vCPUs (Intel Xeon).", "melt, quench and vibrations of the glass with PET-MAD, 6 runs (103 atoms): 1,838 to 2,485 s each on 4 vCPUs (AMD EPYC).", "r²SCAN relaxation of the glass in the DFT code, 6 runs (103 atoms): 249 to 842 s each on 16 vCPUs (AMD EPYC, Intel Xeon).", "levels of the glass in the DFT code, once with HSE06 and twice with dielectric-dependent PBE0, 6 runs (103 atoms): 284 to 391 s each on 16 vCPUs (AMD EPYC, Intel Xeon).", "melt and quench of the insulator on the channel with PET-MAD, 10 runs (286 atoms): 745 to 3,928 s each on 16 vCPUs (AMD EPYC, Intel Xeon).", "r²SCAN relaxation of the stack in the DFT code, 10 runs (376 atoms): 342 to 1,274 s each on 16 vCPUs (AMD EPYC, Intel Xeon)."]}